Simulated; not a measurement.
{"formula": "AgCrSnSe3", "space_group": "Cmcm", "property": "refractive index and optical absorption", "method": {"name": "r²SCAN by independent particles, moved to HSE06's gap, without excitons, local fields, phonons or spin–orbit coupling", "program": "dft", "known_error": "We have no test on magnets, and in our tests on 54 other crystals with direct gaps over 1.2 eV, it missed the refractive index measured below the gap by 3% on average."}, "notes": ["In a magnet one shift for all transitions is crude, and those within an ion's own shell, which colour many such crystals, are missing.", "HSE06 can open a false gap in a magnetic chalcogenide, pnictide or intermetallic compound of V, Cr, Fe, Co or Ni that is really a metal, or make a real gap far too wide: in one of our tests three times the measured one.", "The onsets share the error of HSE06's gap. In our tests on 44 magnetic insulators of 3d metals, HSE06 missed the measured gap, mostly an edge of absorption, by 0.7 eV on average, and was usually too wide.", "The remaining notes are on the crystal's structure and ground state.", "r²SCAN can choose the wrong magnetic order, or give one to a crystal that really has none."], "caution": "The crystal's structure or ground state is in some doubt; see the notes after the results.", "values": {"refractive_index_at_long_wavelengths": 3.44, "electronic_permittivity": 11.8, "refractive_index_at_589_nm": 4.13, "refractive_index_at_589_nm_by_polarisation": {"along a": 4.0, "along b": 4.1, "along c": 4.29}, "birefringence_at_long_wavelengths": 0.146, "birefringence_at_589_nm": 0.293, "abbe_number": null, "onset_of_direct_absorption_at_1_per_μm_eV": 1.49, "onset_above_band_gap_eV": 0.5, "onset_of_direct_absorption_at_10_per_μm_eV": 1.77, "direct_absorption_at_589_nm_per_μm": 22, "efficiency_of_an_ideal_solar_cell_0.5_μm_thick_by_direct_absorption_percent": 19.2}, "structure": {"cell": {"a": 3.771, "b": 14.63, "c": 10.288}, "sites": [["Ag", "4c", 0, 0.3225, 0.25], ["Cr", "4a", 0, 0, 0], ["Sn", "4c", 0, 0.6703, 0.25], ["Se", "4c", 0, 0.0372, 0.25], ["Se", "8f", 0, 0.3835, 0.0194]], "relaxed_in": "r²SCAN", "starting_structure": "a calculated one from the Open Quantum Materials Database"}, "ground_state": {"method": "r²SCAN", "program": "dft", "energy_above_hull_meV_per_atom": 56, "magnetic_order": "antiferromagnetic"}, "notes_on_the_results": {"notes": ["Every transition is moved up by 0.55 eV, which makes the least direct gap 1.39 eV, as in HSE06. The band gap in HSE06 is 0.99 eV, and without phonons nothing is absorbed between the two.", "The transition across r²SCAN's least direct gap is weak: its Kane energy 2|p|²/m is 0.06 eV, as a mean over polarisations (0.00 along a, 0.01 along b and 0.17 along c). That is summed over the 2 transitions within about 0.03 eV of the lowest. The first transition at that point whose mean Kane energy is 1 eV or more lies 0.97 eV higher.", "The polarisations' onsets lie close together: their spread, from where one reaches 1 per μm to where all do, is 0.06 eV.", "Up to 8 eV, the mean ε₂, smoothed by 0.1 eV, has a peak of 15 at 3.3 eV.", "Light of 589 nm lies above the direct gap, so the index there is the real part of a complex one, which we haven't tested and which can change fast with the wavelength. The mean index doesn't rise from 656 nm to 486, where it is 4.30 and 3.91, so it has no Abbe number.", "Sunlight (AM1.5G) offers 48.7 mA/cm² above the band gap of 0.99 eV, of which a film 500 nm thick on a mirror, with no reflection at its front, absorbs 30.2 by direct transitions. With only the radiative loss of a perfect absorber with that gap, a film's efficiency would be 19.2%. With so indirect a gap a real film also absorbs with a phonon's help, as silicon does, and could be far more efficient.", "The remaining notes are on the crystal's structure and ground state.", "Without a U, the gap in r²SCAN of a compound with moments on an open d shell can be several times too narrow."]}, "run_times": {"this_property": ["HSE06 single point with band energies, 2 runs (24 atoms, 12 k-points, bands at 6 k-points, spin-polarised): 61 to 64 s each on 32 vCPUs (AMD EPYC).", "PBEsol+U single point, 6 runs (24 atoms, 6 k-points, spin-polarised): 13 to 24 s each on 4 vCPUs (AMD EPYC), summing to 2.0 min.", "PBEsol+U search for the lowest filling of the orbitals (24 atoms, 6 k-points, spin-polarised, light settings): 28 s on 4 vCPUs (AMD EPYC).", "r²SCAN single point with independent-particle optics (24 atoms, 216 k-points, 108-point k-mesh for the optics, 315 bands, k·p interpolation between the k-points, spin-polarised): 4.7 min on 16 vCPUs (AMD EPYC).", "r²SCAN single point with independent-particle optics (24 atoms, 216 k-points, 1 k-point for the optics, 55 empty bands, spin-polarised): 3.6 min on 16 vCPUs (AMD EPYC).", "Together these used 3.5 vCPU-hours."]}}